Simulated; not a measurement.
{"formula": "Cs3IrCl7", "space_group": "P4/mbm", "property": "magnetic ordering temperature, exchange couplings and magnons", "method": {"name": "r²SCAN+rVV10 fit to collinear orders' energies, with a classical Monte Carlo", "program": "The DFT code and UppASD 6.0.2", "known_error": "On insulators in our tests, it came within a quarter of the measured ordering temperature for 8 of 17, and was mostly too high."}, "notes": ["These values belong to the calculated collinear order, which may well not be the real one, and another order would have others.", "The couplings are from the energies of collinear orders, with the relaxed crystal held. 9 runs were made, in cells of up to 44 atoms. The k-meshes have 16 to 36 points.", "The model leaves out anisotropy, which can hold a collinear order against a small gain.", "The Curie–Weiss temperature is much rougher than an ordering temperature, and can have the wrong sign where couplings compete.", "A coupling's neighbours are the number of such pairs that an atom of its first site has, on average.", "With the same couplings, quantum spins S would have mean-field and Curie–Weiss temperatures (S + 1)/S times as large as these classical ones.", "The values leave out spin–orbit coupling.", "The remaining notes are on the crystal's structure and ground state.", "Without a U, the gap in r²SCAN+rVV10 of a compound with moments on an open d shell can be several times too narrow.", "The magnetic orders were compared without spin–orbit coupling, which is strong on Ir, and can change which is lowest.", "r²SCAN+rVV10 can choose the wrong magnetic order, or give one to a crystal that really has none."], "caution": "Some of these results are doubtful; see the notes after them.", "values": {"neel_temperature_K": null, "mean_field_temperature_K": null, "curie_weiss_temperature_K": -13, "model_keeps_the_order": false, "magnon_bandwidth_meV": null, "mean_spins_with_what_they_induce_μB": {"Ir": 1.0}, "chief_couplings": [{"pair": "Ir–Ir", "distance_Å": 6.97, "neighbours": 4, "spins": "half opposed", "J_meV": 0.29}, {"pair": "Ir–Ir", "distance_Å": 7.08, "neighbours": 2, "spins": "opposed", "J_meV": -2.3}]}, "structure": {"cell": {"a": 9.854, "c": 7.08}, "sites": [["Cs", "2a", 0, 0, 0], ["Cs", "4h", 0.1799, 0.6799, 0.5], ["Ir", "2d", 0, 0.5, 0], ["Cl", "2b", 0, 0, 0.5], ["Cl", "4g", 0.1689, 0.6689, 0], ["Cl", "8k", 0.3828, 0.8828, 0.2308]], "relaxed_in": "r²SCAN+rVV10", "starting_structure": "a calculated one from the Alexandria database"}, "ground_state": {"method": "r²SCAN+rVV10", "program": "dft", "energy_above_hull_meV_per_atom": 32, "magnetic_order": "antiferromagnetic"}, "notes_on_the_results": {"notes": ["They are fitted to E = −Σ J e·e over pairs of unit vectors, so a positive J favours parallel spins. There are 2 couplings, out to 7.1 Å, which take in those of longer bonds. The fit misses the energies by 0.19 meV per spin, where those energies span 5.7 meV per spin. So large a misfit could hide weak couplings that matter, so the results are rough.", "All of one atom's couplings add up to: Ir +4.60 meV. In such a sum each counts as positive where it favours this order. In the model, parallel spins lie 4.0 meV per spin above this order, with the structure held.", "Cooled in UppASD, the model ends in another collinear order, 0.57 meV per spin below this order. That gain is 19.9% of the cooled state's energy. In that state the Ir–Ir pairs at 6.97 Å that are opposed in this order have a mean cosine of +1.00.", "In a classical Monte Carlo (UppASD) the cooled state orders at 12 K, against 22 K in mean field. Since that state isn't the collinear order that was calculated, neither of its temperatures is given as a value.", "The remaining notes are on the crystal's structure and ground state.", "The ground state's band edges weren't searched for again with spin–orbit coupling, so its gap with that may be too wide.", "Spin–orbit coupling takes the ground state's largest spin moment from 0.54 to 0.33 μB."]}, "run_times": {"this_property": ["r²SCAN+rVV10 single point, 9 runs (spin-polarised): from 14 s (44 atoms, 18 k-points) to 50 s (44 atoms, 16 k-points) on 16 vCPUs, summing to 3.9 min.", "UppASD, classical Heisenberg Monte Carlo temperature scan with the model's ground state (4 spins and 12 couplings per cell, supercells of some thousands of spins): 24 s on 16 vCPUs (AMD EPYC).", "Together these used 69 vCPU-minutes."]}}